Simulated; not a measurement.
{"formula": "TlPbI3", "space_group": "Cmcm", "property": "relaxed structure and ground state", "method": {"name": "r²SCAN+rVV10", "program": "dft", "spin_orbit_shift_from": {"band gap": "r²SCAN+rVV10+SOC", "formation energy": "r²SCAN+rVV10+SOC"}, "in_general": "The crystal is relaxed with density functional theory in a plane-wave PAW code, using r²SCAN+rVV10, with spin. That is r²SCAN, a meta-GGA functional, with the nonlocal rVV10 term for dispersion forces. DFT starts from a learned potential's guess (PET-MAD or PET-OMat) where that lies near the starting structure, and from the starting structure too where the guess goes far. A few collinear magnetic orders are tried wherever a moment survives, and the relaxation keeps the starting symmetry unless such an order lowers it. All this is at 0 K, for perfectly ordered crystals, without zero-point energy, spin–orbit coupling or a Hubbard U."}, "structure": {"cell": {"a": 4.617, "b": 14.915, "c": 11.796}, "sites": [["Tl", "4c", 0, 0.2473, 0.25], ["Pb", "4a", 0, 0, 0], ["I", "4c", 0, 0.919, 0.25], ["I", "8f", 0, 0.356, 0.5583]], "relaxed_in": "r²SCAN+rVV10", "starting_structure": "a measured one from the Crystallography Open Database", "before_relaxation": {"space_group": "Cmcm", "cell": {"a": 4.625, "b": 14.885, "c": 11.857}, "sites": [["Tl", "4c", 0, 0.2489, 0.25], ["Pb", "4a", 0, 0, 0], ["I", "4c", 0, 0.9224, 0.25], ["I", "8f", 0, 0.3564, 0.5565]]}}, "values": {"volume_Å3_per_atom": 40.61, "density_g_per_cm3": 6.48, "formation_energy_eV_per_atom": -0.735, "cohesive_energy_eV_per_atom": 2.7, "band_gap_eV": 2.44, "least_direct_gap_eV": 2.44, "formation_energy_with_spin_orbit_eV_per_atom": -0.647, "band_gap_with_spin_orbit_eV": 1.65, "magnetic_order": "none"}, "measured": ["Measured at an unlisted temperature: a = 4.625 Å, b = 14.885 Å and c = 11.857 Å (Zeitschrift für Naturforschung B 32, 975, 1977; COD 7221381). The relaxed volume is 0.5% smaller. In the measured cell, the relaxed fractional coordinates put every atom within 0.06 Å of its measured place."], "notes_on_the_results": {"notes": ["Relaxed TlPbI₃: space group Cmcm, 10 atoms in the primitive cell, 40.61 Å³ per atom, 6.48 g/cm³", "Neighbours: Tl has 8 I (2 at 3.45, 4 at 3.58 and 2 at 3.98 Å). Pb has 6 I (2 at 3.19 and 4 at 3.23 Å) [PbI₆ octahedron, angles 87 to 93°]. I1 has 2 Pb at 3.19 Å and 2 Tl at 3.45 Å. I2 has 2 Pb at 3.23 Å (91° apart) and 3 Tl (2 at 3.58 and 1 at 3.98 Å).", "Formation energy: −0.735 eV per atom, from hcp Tl (space group P6_3/mmc), fcc Pb (space group Fm-3m) and solid I₂ (space group Cmce).", "Magnetism: no moments survive from a start with parallel spins.", "Band gap (r²SCAN+rVV10): 2.44 eV, direct, at the zone-boundary point k = (0, 1, 0). Here k is in the reciprocal axes of the conventional cell.", "Band gap in r²SCAN+rVV10, with spin–orbit coupling: 1.65 eV, against 2.44 eV without it. With it the gap is direct, or nearly so.", "In r²SCAN+rVV10 the coupling raises the formation energy by 0.088 eV per atom, to −0.647."]}, "run_times": {"this_calculation": ["r²SCAN+rVV10 single point, 2 runs (10 atoms): 13 s (20 k-points) and 16 s (24 k-points, spin-polarised) on 4 vCPUs (AMD EPYC).", "r²SCAN+rVV10 relaxation (10 atoms, 24 k-points, 6 steps): 19 s on 4 vCPUs (AMD EPYC).", "r²SCAN+rVV10 relaxation (10 atoms, 96 k-points, 2 steps): 9 s on 16 vCPUs (AMD EPYC).", "r²SCAN+rVV10 single point with band energies (10 atoms, 24 k-points, bands at 49 k-points): 21 s on 16 vCPUs (AMD EPYC).", "r²SCAN+rVV10 single point with band energies (10 atoms, 24 k-points, bands at 4 k-points): 17 s on 4 vCPUs (AMD EPYC).", "r²SCAN+rVV10+SOC single point with band energies, 2 runs (10 atoms, 20 k-points): 14 s (bands at 10 k-points) and 15 s (with a search for the band edges over many further k-points) on 16 vCPUs (AMD EPYC).", "Together these used 20 vCPU-minutes."]}}